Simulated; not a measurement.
{"series": "the step Si–Si + HF → Si–F + H–Si, at the O vacancy of amorphous SiO₂ in a stack of amorphous SiO₂ on amorphous InGaZnO₄ (model 2), by its depth at interface 1, amorphous InGaZnO₄ under amorphous SiO₂", "what_changes": "its depth, and with it the local bonds and strain, which differ from site to site", "about": "These values are gathered from the members' own records, and the series may have further members that aren't given here. A pair of members is compared in the methods that have both. The methods disagree on it if two put it in opposite orders, each by more than any stated margin, and it's otherwise too close to tell if one is within that margin. Signs are counted likewise. A percentage is null where the mean size is within the margin. Agreement between methods doesn't show that they're right.", "quantities": [{"quantity": "the barrier from the start, in eV", "methods_and_checks": ["Plane-wave PAW DFT, with waves that fade out about a cutoff of 510 eV and end at 561, the one k-point (¼, ¼, ¼) and 0.01 eV of Gaussian smearing. A learned potential proposed each route, and r²SCAN and HSE06 each relaxed its ends and its elastic band, unless a member's note says otherwise. The other hybrids are single points on HSE06's path, and the other functionals on r²SCAN's. Each member has its own lowest route, so the partner atoms can differ, as well as what the series changes. A route has a start and an end. Each is this route's own local minimum, with the reactants or the products side by side, and their lowest form can lie well under it. A site alone was relaxed once from the clean stack's structure, with no search for lower forms. Against 10 measured activation energies of H₂'s reaction with dangling bonds and of the H's loss, with zero-point terms, HSE06 was 0.35 eV off on average (16% of their size). That missed our marks, but beat predicting no change between like cases. The others' mean misses were: HISS 0.36 eV (17%), r²SCAN 0.39 eV (18%). At the Si and Ge of a channel, its barriers counted from H₂ in the gas were on average 0.33 eV too low (21%), and its energies to free an H atom 0.48 eV too high (18%). Some of the measured barriers count from H₂ dissolved in the oxide, which could move that first error by 0.1 eV (6%) either way. Those are all in Si, SiGe, SiC or SiO₂, and no other material's, passivant's or step's energy was checked."], "members": [{"member": "at a depth of 1.8 Å (O204, which was bonded to four O)", "note": "In HSE06 and r²SCAN an atom over 5 Å away moves by over 0.4 Å between the ends, so the energies may include a change in the stack itself. In r²SCAN another route's start, with the reactants placed otherwise, lies 0.19 eV under this one's, so the barrier from there is that much higher.", "HSE06": 1.05, "HISS": 1.11, "r²SCAN": 0.99, "r²SCAN+rVV10": 0.97, "RPBE": 1.11}, {"member": "at a depth of 5.4 Å (O130, which was bonded to four O)", "HSE06": 2.1, "HISS": 2.25, "r²SCAN": 1.95, "r²SCAN+rVV10": 1.97, "RPBE": 1.87}], "agreement": {"margin": 0.05, "all methods": {"on_each_member's_sign": {"agree": 2, "disagree": 0}, "on_each_pair's_order": {"agree": 1, "disagree": 0}}, "HISS against HSE06": {"on_each_member's_sign": {"agree": 2, "disagree": 0}, "on_each_pair's_order": {"agree": 1, "disagree": 0}, "mean_difference": 0.105, "mean_absolute_difference_as_percent_of_the_mean_size": 6.7, "mean_absolute_difference_in_changes_between_members_as_percent_of_their_mean_size": 8.6}, "r²SCAN against HSE06": {"on_each_member's_sign": {"agree": 2, "disagree": 0}, "on_each_pair's_order": {"agree": 1, "disagree": 0}, "mean_difference": -0.105, "mean_absolute_difference_as_percent_of_the_mean_size": 6.7, "mean_absolute_difference_in_changes_between_members_as_percent_of_their_mean_size": 8.6}, "r²SCAN+rVV10 against HSE06": {"on_each_member's_sign": {"agree": 2, "disagree": 0}, "on_each_pair's_order": {"agree": 1, "disagree": 0}, "mean_difference": -0.105, "mean_absolute_difference_as_percent_of_the_mean_size": 6.7, "mean_absolute_difference_in_changes_between_members_as_percent_of_their_mean_size": 4.8}, "RPBE against HSE06": {"on_each_member's_sign": {"agree": 2, "disagree": 0}, "on_each_pair's_order": {"agree": 1, "disagree": 0}, "mean_difference": -0.085, "mean_absolute_difference_as_percent_of_the_mean_size": 9.2, "mean_absolute_difference_in_changes_between_members_as_percent_of_their_mean_size": 27.6}}}, {"quantity": "the reverse barrier, in eV", "methods_and_checks": ["Plane-wave PAW DFT, with waves that fade out about a cutoff of 510 eV and end at 561, the one k-point (¼, ¼, ¼) and 0.01 eV of Gaussian smearing. A learned potential proposed each route, and r²SCAN and HSE06 each relaxed its ends and its elastic band, unless a member's note says otherwise. The other hybrids are single points on HSE06's path, and the other functionals on r²SCAN's. Each member has its own lowest route, so the partner atoms can differ, as well as what the series changes. A route has a start and an end. Each is this route's own local minimum, with the reactants or the products side by side, and their lowest form can lie well under it. A site alone was relaxed once from the clean stack's structure, with no search for lower forms. Against 10 measured activation energies of H₂'s reaction with dangling bonds and of the H's loss, with zero-point terms, HSE06 was 0.35 eV off on average (16% of their size). That missed our marks, but beat predicting no change between like cases. The others' mean misses were: HISS 0.36 eV (17%), r²SCAN 0.39 eV (18%). At the Si and Ge of a channel, its barriers counted from H₂ in the gas were on average 0.33 eV too low (21%), and its energies to free an H atom 0.48 eV too high (18%). Some of the measured barriers count from H₂ dissolved in the oxide, which could move that first error by 0.1 eV (6%) either way. Those are all in Si, SiGe, SiC or SiO₂, and no other material's, passivant's or step's energy was checked."], "members": [{"member": "at a depth of 1.8 Å (O204, which was bonded to four O)", "note": "In HSE06 and r²SCAN an atom over 5 Å away moves by over 0.4 Å between the ends, so the energies may include a change in the stack itself. In r²SCAN another route's start, with the reactants placed otherwise, lies 0.19 eV under this one's, so the barrier from there is that much higher.", "HSE06": 3.79, "HISS": 4.25, "r²SCAN": 3.84, "r²SCAN+rVV10": 3.84, "RPBE": 3.02}, {"member": "at a depth of 5.4 Å (O130, which was bonded to four O)", "HSE06": 2.82, "HISS": 3.14, "r²SCAN": 2.85, "r²SCAN+rVV10": 2.87, "RPBE": 2.27}], "agreement": {"margin": 0.05, "all methods": {"on_each_member's_sign": {"agree": 2, "disagree": 0}, "on_each_pair's_order": {"agree": 1, "disagree": 0}}, "HISS against HSE06": {"on_each_member's_sign": {"agree": 2, "disagree": 0}, "on_each_pair's_order": {"agree": 1, "disagree": 0}, "mean_difference": 0.39, "mean_absolute_difference_as_percent_of_the_mean_size": 11.8, "mean_absolute_difference_in_changes_between_members_as_percent_of_their_mean_size": 14.4}, "r²SCAN against HSE06": {"on_each_member's_sign": {"agree": 2, "disagree": 0}, "on_each_pair's_order": {"agree": 1, "disagree": 0}, "mean_difference": 0.04, "mean_absolute_difference_as_percent_of_the_mean_size": 1.2, "mean_absolute_difference_in_changes_between_members_as_percent_of_their_mean_size": 2.1}, "r²SCAN+rVV10 against HSE06": {"on_each_member's_sign": {"agree": 2, "disagree": 0}, "on_each_pair's_order": {"agree": 1, "disagree": 0}, "mean_difference": 0.05, "mean_absolute_difference_as_percent_of_the_mean_size": 1.5, "mean_absolute_difference_in_changes_between_members_as_percent_of_their_mean_size": 0.0}, "RPBE against HSE06": {"on_each_member's_sign": {"agree": 2, "disagree": 0}, "on_each_pair's_order": {"agree": 1, "disagree": 0}, "mean_difference": -0.66, "mean_absolute_difference_as_percent_of_the_mean_size": 20.0, "mean_absolute_difference_in_changes_between_members_as_percent_of_their_mean_size": 22.7}}}, {"quantity": "the reaction energy, in eV", "methods_and_checks": ["Plane-wave PAW DFT, with waves that fade out about a cutoff of 510 eV and end at 561, the one k-point (¼, ¼, ¼) and 0.01 eV of Gaussian smearing. A learned potential proposed each route, and r²SCAN and HSE06 each relaxed its ends and its elastic band, unless a member's note says otherwise. The other hybrids are single points on HSE06's path, and the other functionals on r²SCAN's. Each member has its own lowest route, so the partner atoms can differ, as well as what the series changes. A route has a start and an end. Each is this route's own local minimum, with the reactants or the products side by side, and their lowest form can lie well under it. A site alone was relaxed once from the clean stack's structure, with no search for lower forms. Against 10 measured activation energies of H₂'s reaction with dangling bonds and of the H's loss, with zero-point terms, HSE06 was 0.35 eV off on average (16% of their size). That missed our marks, but beat predicting no change between like cases. The others' mean misses were: HISS 0.36 eV (17%), r²SCAN 0.39 eV (18%). At the Si and Ge of a channel, its barriers counted from H₂ in the gas were on average 0.33 eV too low (21%), and its energies to free an H atom 0.48 eV too high (18%). Some of the measured barriers count from H₂ dissolved in the oxide, which could move that first error by 0.1 eV (6%) either way. Those are all in Si, SiGe, SiC or SiO₂, and no other material's, passivant's or step's energy was checked."], "members": [{"member": "at a depth of 1.8 Å (O204, which was bonded to four O)", "note": "In HSE06 and r²SCAN an atom over 5 Å away moves by over 0.4 Å between the ends, so the energies may include a change in the stack itself. In r²SCAN another route's start, with the reactants placed otherwise, lies 0.19 eV under this one's, so the barrier from there is that much higher.", "HSE06": -2.74, "HISS": -3.14, "r²SCAN": -2.86, "r²SCAN+rVV10": -2.87, "RPBE": -1.91}, {"member": "at a depth of 5.4 Å (O130, which was bonded to four O)", "HSE06": -0.73, "HISS": -0.89, "r²SCAN": -0.9, "r²SCAN+rVV10": -0.91, "RPBE": -0.4}], "agreement": {"margin": 0.05, "all methods": {"on_each_member's_sign": {"agree": 2, "disagree": 0}, "on_each_pair's_order": {"agree": 1, "disagree": 0}}, "HISS against HSE06": {"on_each_member's_sign": {"agree": 2, "disagree": 0}, "on_each_pair's_order": {"agree": 1, "disagree": 0}, "mean_difference": -0.28, "mean_absolute_difference_as_percent_of_the_mean_size": 16.1, "mean_absolute_difference_in_changes_between_members_as_percent_of_their_mean_size": 11.9}, "r²SCAN against HSE06": {"on_each_member's_sign": {"agree": 2, "disagree": 0}, "on_each_pair's_order": {"agree": 1, "disagree": 0}, "mean_difference": -0.145, "mean_absolute_difference_as_percent_of_the_mean_size": 8.4, "mean_absolute_difference_in_changes_between_members_as_percent_of_their_mean_size": 2.5}, "r²SCAN+rVV10 against HSE06": {"on_each_member's_sign": {"agree": 2, "disagree": 0}, "on_each_pair's_order": {"agree": 1, "disagree": 0}, "mean_difference": -0.155, "mean_absolute_difference_as_percent_of_the_mean_size": 8.9, "mean_absolute_difference_in_changes_between_members_as_percent_of_their_mean_size": 2.5}, "RPBE against HSE06": {"on_each_member's_sign": {"agree": 2, "disagree": 0}, "on_each_pair's_order": {"agree": 1, "disagree": 0}, "mean_difference": 0.58, "mean_absolute_difference_as_percent_of_the_mean_size": 33.4, "mean_absolute_difference_in_changes_between_members_as_percent_of_their_mean_size": 24.9}}}, {"quantity": "the top's height over the separated reactants, with the site neutral, any molecule in the gas and any carrier at the band edge of amorphous InGaZnO₄, in eV", "methods_and_checks": ["Plane-wave PAW DFT, with waves that fade out about a cutoff of 510 eV and end at 561, the one k-point (¼, ¼, ¼) and 0.01 eV of Gaussian smearing. A learned potential proposed each route, and r²SCAN and HSE06 each relaxed its ends and its elastic band, unless a member's note says otherwise. The other hybrids are single points on HSE06's path, and the other functionals on r²SCAN's. Each member has its own lowest route, so the partner atoms can differ, as well as what the series changes. A route has a start and an end. Each is this route's own local minimum, with the reactants or the products side by side, and their lowest form can lie well under it. A site alone was relaxed once from the clean stack's structure, with no search for lower forms. Against 10 measured activation energies of H₂'s reaction with dangling bonds and of the H's loss, with zero-point terms, HSE06 was 0.35 eV off on average (16% of their size). That missed our marks, but beat predicting no change between like cases. The others' mean misses were: HISS 0.36 eV (17%), r²SCAN 0.39 eV (18%). At the Si and Ge of a channel, its barriers counted from H₂ in the gas were on average 0.33 eV too low (21%), and its energies to free an H atom 0.48 eV too high (18%). Some of the measured barriers count from H₂ dissolved in the oxide, which could move that first error by 0.1 eV (6%) either way. Those are all in Si, SiGe, SiC or SiO₂, and no other material's, passivant's or step's energy was checked."], "members": [{"member": "at a depth of 1.8 Å (O204, which was bonded to four O)", "note": "In HSE06 and r²SCAN an atom over 5 Å away moves by over 0.4 Å between the ends, so the energies may include a change in the stack itself. In r²SCAN another route's start, with the reactants placed otherwise, lies 0.19 eV under this one's, so the barrier from there is that much higher.", "HSE06": 0.93, "HISS": 0.92, "r²SCAN": 0.68, "r²SCAN+rVV10": 0.5, "RPBE": 1.37}, {"member": "at a depth of 5.4 Å (O130, which was bonded to four O)", "HSE06": 1.8, "HISS": 1.92, "r²SCAN": 1.48, "r²SCAN+rVV10": 1.34, "RPBE": 1.81}], "agreement": {"margin": 0.05, "all methods": {"on_each_member's_sign": {"agree": 2, "disagree": 0}, "on_each_pair's_order": {"agree": 1, "disagree": 0}}, "HISS against HSE06": {"on_each_member's_sign": {"agree": 2, "disagree": 0}, "on_each_pair's_order": {"agree": 1, "disagree": 0}, "mean_difference": 0.055, "mean_absolute_difference_as_percent_of_the_mean_size": 4.8, "mean_absolute_difference_in_changes_between_members_as_percent_of_their_mean_size": 14.9}, "r²SCAN against HSE06": {"on_each_member's_sign": {"agree": 2, "disagree": 0}, "on_each_pair's_order": {"agree": 1, "disagree": 0}, "mean_difference": -0.285, "mean_absolute_difference_as_percent_of_the_mean_size": 20.9, "mean_absolute_difference_in_changes_between_members_as_percent_of_their_mean_size": 8.0}, "r²SCAN+rVV10 against HSE06": {"on_each_member's_sign": {"agree": 2, "disagree": 0}, "on_each_pair's_order": {"agree": 1, "disagree": 0}, "mean_difference": -0.445, "mean_absolute_difference_as_percent_of_the_mean_size": 32.6, "mean_absolute_difference_in_changes_between_members_as_percent_of_their_mean_size": 3.4}, "RPBE against HSE06": {"on_each_member's_sign": {"agree": 2, "disagree": 0}, "on_each_pair's_order": {"agree": 1, "disagree": 0}, "mean_difference": 0.225, "mean_absolute_difference_as_percent_of_the_mean_size": 16.5, "mean_absolute_difference_in_changes_between_members_as_percent_of_their_mean_size": 49.4}}}]}